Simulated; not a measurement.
{"formula": "MoPt", "space_group": "Pmma", "property": "relaxed structure and ground state", "method": {"name": "r²SCAN+D4", "program": "dft", "in_general": "The crystal is relaxed with density functional theory in a plane-wave PAW code, using r²SCAN+D4, with spin. That is r²SCAN, a meta-GGA functional, with the D4 correction for dispersion forces. DFT starts from a learned potential's guess (PET-MAD or PET-OMat) where that lies near the starting structure, and from the starting structure too where the guess goes far. A few collinear magnetic orders are tried wherever a moment survives, and the relaxation keeps the starting symmetry unless such an order lowers it. All this is at 0 K, for perfectly ordered crystals, without zero-point energy, spin–orbit coupling or a Hubbard U. D4 adds an attraction between pairs of atoms, whose strength goes by their elements, their numbers of neighbours and their estimated charges, and a term for triples. For many elements the pairs' strength can change abruptly with the number of neighbours, which put steps of up to 40 meV per atom in the energies of their measured crystals as we scaled the cells. Such steps turned up with Be, Na, Mg, K, Ca, Cr, Mn, Fe, Co, Ni, Rb, Sr, Tc, Ru, Pd, In, Sn, Cs, Ba, Eu, Re, Os, Tl and Pb, though seldom with some of them. Smaller ones, of up to about 7 meV per atom, also turned up with some of the other elements, most often Mo and W."}, "structure": {"cell": {"a": 4.467, "b": 2.723, "c": 4.939}, "sites": [["Mo", "2e", 0.25, 0, 0.1624], ["Pt", "2f", 0.25, 0.5, 0.6632]], "relaxed_in": "r²SCAN+D4", "starting_structure": "a calculated one from the Materials Project", "before_relaxation": {"space_group": "Pmma", "cell": {"a": 4.477, "b": 2.734, "c": 4.958}, "sites": [["Mo", "2e", 0.25, 0, 0.1618], ["Pt", "2f", 0.25, 0.5, 0.6627]]}}, "values": {"volume_Å3_per_atom": 15.02, "density_g_per_cm3": 16.09, "formation_energy_eV_per_atom": -0.357, "band_gap_eV": 0.0, "magnetic_order": "none"}, "notes_on_the_results": {"notes": ["Relaxed MoPt: space group Pmma, 4 atoms in the primitive cell, 15.02 Å³ per atom, 16.09 g/cm³", "Neighbours: Mo has 4 Mo (2 at 2.72 and 2 at 2.75 Å) and 8 Pt (4 at 2.75 and 4 at 2.82 Å) [anticuboctahedron]. Pt has 4 Pt (2 at 2.72 and 2 at 2.75 Å) and 8 Mo (4 at 2.75 and 4 at 2.82 Å) [anticuboctahedron].", "Formation energy: −0.357 eV per atom, from bcc Mo (space group Im-3m) and fcc Pt (space group Fm-3m).", "Magnetism: no moments. No lower state came from starting with parallel or opposed spins.", "Band gap (r²SCAN+D4): none, so it is a metal. The density of states at the Fermi level, averaged over about 0.1 eV, is 0.69 per eV per atom."]}, "run_times": {"this_calculation": ["r²SCAN+D4 single point, 12 runs: from 4 s (4 atoms, 144 k-points, spin-polarised) to 19 s (8 atoms, 256 k-points, spin-polarised, light settings) on 4 vCPUs (AMD EPYC), summing to 1.9 min.", "r²SCAN+D4 relaxation (4 atoms, 600 k-points, 6 steps): 7 s on 4 vCPUs (AMD EPYC).", "r²SCAN+D4 relaxation (4 atoms, 3,520 k-points, 6 steps): 13 s on 16 vCPUs (AMD EPYC).", "r²SCAN+D4 single point with band energies (4 atoms, 672 k-points, bands at 570 k-points): 8 s on 4 vCPUs (AMD EPYC).", "Together these used 12 vCPU-minutes."]}}